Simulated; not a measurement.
{"formula": "Pt14CuIn", "space_group": "Amm2", "property": "orbital make-up of the electronic states", "method": {"name": "r²SCAN, with Löwdin's projections of the states", "program": "our DFT code", "known_error": "In our tests on 61 crystals, our DFT code and VASP agreed within 0.05 eV on a centre and 1 point on a share nine times in ten, but another choice of orbitals often changes a share by 10 to 60% of itself, and typically moves a centre by 0.1 eV, or by 0.3 for an early metal's d and 0.7 for a metal's p."}, "notes": ["Our DFT code projects the states on free atoms' orbitals, made orthogonal by Löwdin's method, and our own script averages over energy, so counts and shares are approximate.", "A shell's centre is the mean energy of the middle 80% of its filled states, over all its element's atoms, and its marks are the means around their 10% and 90% points. Its count includes its share of the bonds, so a formally empty shell has one too.", "Energies are from the Fermi level, and states are counted down to −12 eV, or −17 for In 5s and In 5p. A shell may have gaps between its marks, so its centre is a mean and needn't be a level. Weight in a distant band can pull a mark far out, and the centre too.", "Densities of states are of both spins, and are converged to about 5%, except beside narrow peaks and in dips. Those at the Fermi level are averaged over about 0.1 eV, so beside a steep edge they take in its tail.", "The rest of the states lies in shells that aren't named, such as most elements' outer s, or in no orbital, as between the atoms. Most metals' empty p shells aren't projected on, so their neighbours' counts and shares take in part of that weight.", "These states are calculated without spin–orbit coupling, which would split In 5p and Pt 5d."], "structure": {"cell": {"a": 9.266, "b": 5.526, "c": 9.589}, "sites": [["Pt", "2a", 0, 0, 0.0008], ["Pt", "2a", 0, 0, 0.5], ["Pt", "4c", 0.2506, 0, 0.6627], ["Pt", "4c", 0.2557, 0, 0.1647], ["Pt", "4d", 0, 0.2495, 0.2505], ["Pt", "4e", 0.5, 0.25, 0.0765], ["Pt", "8f", 0.2541, 0.2477, 0.4132], ["Cu", "2b", 0.5, 0, 0.3275], ["In", "2b", 0.5, 0, 0.8269]], "relaxed_in": "r²SCAN", "starting_structure": "a calculated one from the Alexandria database"}, "values": {"filled_shells": {"Pt 5d": {"electrons_per_atom": 9.0, "centre_eV": -3.32, "lower_mark_eV": -6.0, "upper_mark_eV": -0.6}, "Cu 3d": {"electrons_per_atom": 9.8, "centre_eV": -2.32, "lower_mark_eV": -4.0, "upper_mark_eV": -1.0}, "In 5s": {"electrons_per_atom": 1.1, "centre_eV": -7.29, "lower_mark_eV": -9.5, "upper_mark_eV": -1.9}, "In 5p": {"electrons_per_atom": 2.2, "centre_eV": -4.84, "lower_mark_eV": -7.6, "upper_mark_eV": -1.6}}, "states_at_the_fermi_level_per_eV_per_atom": 1.3, "mean_states_per_eV_per_atom_in_ranges_from_the_fermi_level": {"−1.5 to 0 eV": 1.28, "−0.3 to 0 eV": 1.29, "0 to 0.3 eV": 1.08, "0 to 1.5 eV": 0.5}, "shares_at_the_fermi_level_percent": {"Pt 5d": 93, "Cu 3d": 1, "In 5p": 1, "the rest": 5}, "states_at_the_fermi_level_per_eV_per_atom_of_its_element": {"Pt 5d": 1.38, "Cu 3d": 0.22, "In 5s": 0.083, "In 5p": 0.15}}, "ground_state": {"method": "r²SCAN", "program": "our DFT code", "energy_above_hull_meV_per_atom": 53, "magnetic_order": "none"}, "notes_on_the_results": {"notes": ["Within 1.5 eV of the Fermi level the density of states, per eV and atom and averaged over about 0.1 eV, is highest (1.51) at −0.40 eV. Within 1.5 eV of the Fermi level it is lowest (0.28) at the upper end of that range."]}, "run_times": {"this_property": ["Our DFT code, r²SCAN single point with density of states (16 atoms, 256 k-points, 1,372-point k-mesh for the density of states): 74 s on 16 vCPUs (AMD EPYC)."]}}